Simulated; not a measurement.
{"formula": "S", "space_group": "R-3", "property": "relaxed structure and ground state", "method": {"name": "r²SCAN", "program": "VASP 6.6.1", "in_general": "The crystal is relaxed with density functional theory in VASP, a plane-wave PAW code, using r²SCAN, a meta-GGA functional, with spin. DFT starts from a learned potential's guess (PET-MAD or PET-OMat) where that lies near the starting structure, and from the starting structure too where the guess goes far. A few collinear magnetic orders are tried wherever a moment survives, and the relaxation keeps the starting symmetry unless such an order lowers it. All this is at 0 K, for perfectly ordered crystals, without zero-point energy, spin–orbit coupling, a Hubbard U or long-range dispersion forces. VASP gives the energies, forces and stresses, and our own optimiser moves the atoms and the cell, with the stress corrected for the finite cutoff."}, "structure": {"cell": {"a": 10.913, "c": 4.439}, "sites": [["S", "18f", 0.0422, 0.1884, 0.0996]], "relaxed_in": "r²SCAN", "starting_structure": "a measured one from the Crystallography Open Database", "before_relaxation": {"space_group": "R-3", "cell": {"a": 10.818, "c": 4.28}, "sites": [["S", "18f", 0.0428, 0.1882, 0.1055]]}}, "values": {"volume_Å3_per_atom": 25.44, "density_g_per_cm3": 2.09, "formation_energy_eV_per_atom": 0.052, "cohesive_energy_eV_per_atom": 2.88, "band_gap_eV": 2.34, "least_direct_gap_eV": 2.43, "magnetic_order": "none"}, "measured": ["Measured at an unlisted temperature: a = 10.818 Å and c = 4.280 Å (Donohue et al., Journal of the American Chemical Society, 1961; COD 9012311). The relaxed volume is 5.5% larger. In the measured cell, the relaxed fractional coordinates put every atom within 0.03 Å of its measured place."], "notes_on_the_results": {"notes": ["Relaxed S: space group R-3, 6 atoms in the primitive cell, 25.44 Å³ per atom, 2.09 g/cm³", "Neighbours: S has 2 S at 2.07 Å (103° apart).", "The strongest bonds, judged by their lengths, form separate S₆ groups, and the shortest contact between those is S–S at 3.54 Å.", "Formation energy: 0.052 eV per atom, from orthorhombic S₈ (space group Fddd).", "Magnetism: no moments survive from a start with parallel spins.", "Band gap (r²SCAN): 2.34 eV, indirect, from the zone-boundary point k = (0, 1, 0.5) to a point near k = (0.51, −0.44, 0.15). The least direct gap is 2.43 eV, at the zone-boundary point k = (0, 1, 0.5). Here k is in the reciprocal axes of the conventional cell."]}, "run_times": {"this_calculation": ["VASP, r²SCAN single point (6 atoms, 54 k-points, spin-polarised, light settings): 34 s on 4 vCPUs (Intel Xeon).", "The learned potential PET-OMat, finite-difference Hessian to precondition DFT's relaxation, 2 runs (6 atoms): 10 to 11 s each on 4 vCPUs (Intel Xeon).", "VASP, r²SCAN relaxation (6 atoms, 54 k-points, 6 steps): 2.4 min on 4 vCPUs (Intel Xeon).", "VASP, r²SCAN relaxation (6 atoms, 135 k-points, 3 steps): 48 s on 16 vCPUs (Intel Xeon).", "VASP, r²SCAN single point with band energies (6 atoms, 80 k-points, bands at 121 k-points): 95 s on 4 vCPUs (Intel Xeon).", "Together these used 33 vCPU-minutes."]}}